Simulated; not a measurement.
{"formula": "CaSb10O10S6", "space_group": "C2/c", "property": "point defect", "of": {"defect": "O vacancy", "site": ["O", "8f", 0.0242, 0.1698, 0.4815]}, "method": {"name": "DD-RSH-CAM supercell at one k-point, with the atoms held where r²SCAN left them after a search in PBEsol, and corrected for its size", "program": "VASP 6.6.1, with our DFT code for the band gap and the permittivities, and pydefect 0.10.1 for the correction", "known_error": "Seven anion vacancies' levels were 0.2 eV from measured ones on average."}, "notes": ["In our tests on nine oxides of Zn, Cd or main-group metals, DD-RSH-CAM's gap was always wider than the measured one, by 0.7 eV on average. So this gap may be too wide, and levels may lie nearer one edge or both than is given.", "The remaining notes are on the crystal's structure and ground state.", "The gap in r²SCAN is typically 20 to 30% too narrow, by our tests."], "caution": "Some of these results are doubtful; see the notes after them.", "values": {"host_band_gap_eV": 2.89, "stable_charges": [2, 0], "further_charges_may_be_stable": true, "transition_levels": [{"charges": "+2/0", "above_valence_band_eV": 1.36, "below_conduction_band_eV": 1.53}]}, "structure": {"cell": {"a": 25.599, "b": 5.721, "c": 17.142, "beta": 117.58}, "sites": [["Ca", "4e", 0, 0.0513, 0.25], ["Sb", "8f", 0.0484, 0.4932, 0.9096], ["Sb", "8f", 0.0601, 0.056, 0.0836], ["Sb", "8f", 0.097, 0.3885, 0.7501], ["Sb", "8f", 0.1638, 0.1131, 0.4503], ["Sb", "8f", 0.2261, 0.4095, 0.1324], ["O", "8f", 0.0242, 0.1698, 0.4815], ["O", "8f", 0.0298, 0.3844, 0.1796], ["O", "8f", 0.0438, 0.1439, 0.6637], ["O", "8f", 0.0615, 0.2808, 0.8251], ["O", "8f", 0.0824, 0.2451, 0.3717], ["S", "8f", 0.1723, 0.0722, 0.3119], ["S", "8f", 0.1751, 0.2533, 0.6417], ["S", "8f", 0.2043, 0.4836, 0.9742]], "relaxed_in": "r²SCAN", "starting_structure": "a measured one from the Crystallography Open Database"}, "ground_state": {"method": "r²SCAN", "program": "our DFT code", "energy_above_hull_meV_per_atom": 0, "magnetic_order": "none"}, "notes_on_the_results": {"notes": ["The perfect crystal gains by a distortion that a defect or a carrier set off in another calculation, so it is probably unstable at 0 K, and these numbers are for the undistorted form.", "Charges from +2 to 0 were calculated, in a supercell of 108 atoms whose images lie 11.4 Å apart. There, at one mean-value k-point, away from Γ, VASP relaxed eight defect structures with PBEsol, and then, with r²SCAN, the best at each charge that the defect held. A relaxation stops, often at its first step in the second functional, once it is predicted to gain under 4 meV more in the first or 8 meV in the second, and that gain is counted. One that runs out of steps may have up to 50 meV left. The size correction (after Kumagai and Oba) uses a static permittivity taken as 15 to 26 by axis. In our DFT code's perturbation theory with r²SCAN a polar vibration is too near zero in frequency to fix the permittivity, and that vibration is taken as real and very soft. Of three sites it is on the one that is lowest at a charge of +2, by 0.45 and 0.72 eV in PBEsol. Its other charges were started only there, and on another site its levels may differ. Of the five sites that O has, only three were calculated.", "VASP then ran DD-RSH-CAM on three of the defect's structures and on the perfect cell, with the atoms held. Those are the states that were stable in r²SCAN or might become so, and the hybrid hasn't tested any other charge. The valence-band top is the perfect cell's highest level, moved by r²SCAN's step from its k-point to the true top, and the gap of 2.9 eV is DD-RSH-CAM's by our DFT code. These values leave out spin–orbit coupling, which narrows the ground state's gap by 0.04 eV. DD-RSH-CAM's share of exact exchange falls from 100% at short range to 17% at long range, which is the inverse of the crystal's electronic permittivity, and is half way between at 0.4 Å.", "As the Fermi level rises through the gap, the defect's charge goes from +2 to 0. (+2/0) lies 1.36 eV above the valence-band top and 1.53 eV below the conduction-band bottom. It takes more than one electron at once (negative U), and there the charge +1 lies 0.20 eV higher. No negative state was found to be stable in the gap.", "Counting from the valence-band top, the study from r²SCAN's energies, in HSE06's gap of 2.5 eV, has (+2/0) at 1.18 eV. That puts (+2/0) 1.33 eV below HSE06's conduction-band bottom.", "At a charge of +2, its 2 nearest Sb (at first 2.02 Å away) move about 0.55 Å outwards. At a charge of 0, its 2 nearest Sb (at first 2.02 Å away) move by up to 0.3 Å inwards.", "At a charge of +1, DD-RSH-CAM leaves a force of 1.2 eV/Å, net of any in the perfect cell, on an atom of a localised state that misses being stable by 0.20 eV, so that state might gain up to some tenths of an eV by relaxing.", "No run was made at a negative charge, since the search stops where PBEsol shows no level of the defect's own for more electrons, so such a state isn't ruled out."]}, "run_times": {"this_property": ["Our DFT code, r²SCAN DFPT permittivity and Born charges with their ground state (54 atoms, 24 k-points, further k-points of its own for the field's response): 6.2 min on 16 vCPUs (Intel Xeon).", "Our DFT code, RPA@r²SCAN dielectric matrix at one q-point with its ground state (54 atoms, 3 k-points, 4,641 empty bands, 100 eV screening cutoff): 31 min on 16 vCPUs (AMD EPYC).", "Our DFT code, DD-RSH-CAM single point (54 atoms, 5 k-points): 4.2 min on 32 vCPUs (AMD EPYC).", "Our DFT code, DD-RSH-CAM's screened stand-in single point with band energies (54 atoms, 5 k-points, bands at 4 k-points): 10 min on 32 vCPUs (AMD EPYC).", "Our DFT code, HSE06 single point with band energies (54 atoms, 5 k-points, bands at 4 k-points): 12 min on 32 vCPUs (AMD EPYC).", "Our DFT code, r²SCAN single point with band energies (54 atoms, 24 k-points, bands at 4 k-points): 27 s on 16 vCPUs (AMD EPYC).", "Our DFT code, r²SCAN DFPT Γ-point phonons, permittivity and Born charges with their ground state (54 atoms, 24 k-points, further k-points of its own for the field's response): 15 min on 16 vCPUs (AMD EPYC).", "Our DFT code, r²SCAN DFPT Γ-point phonons with their ground state (54 atoms, 60 k-points): 40 min on 16 vCPUs (AMD EPYC).", "pydefect, finite-size charge corrections, 10 runs: 2 to 4 s each on 4 vCPUs (AMD EPYC), summing to 31 s.", "Its runs, timed or not, include those on the perfect crystal, and the semilocal search for the defect's structures."]}}